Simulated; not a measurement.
{"molecule": "ZnH", "what": "The cross section and rate for the ionisation of zinc monohydride by electrons, with its polarisability, in the gas", "formula": "HZn", "about": "Each species is calculated as one molecule in vacuum, in its lowest form found. Molecules are chosen to fill series, and some have never been made.", "series": ["The ions of MH, in the gas", "The ions of ZnX, in the gas"], "method": {"structure": "The lowest form found of the neutral, a doublet, from starts that the learned potential OrbMol-v2 proposed. It was relaxed in ωB97X-D3(BJ), in PySCF.", "cross_section": "The binary-encounter-Bethe (BEB) model of Kim and Rudd (Phys. Rev. A 50, 3954), a formula with no fitted constant, on the binding and kinetic energies of Hartree–Fock orbitals from PySCF 2.15.1. Those are in def2-TZVP. The level with the largest share (99%) of the orbital that ωB97X-D3(BJ)'s ion lacks is moved to ωB97M-V's vertical ionisation energy, as is any that lies above that, and the others keep Hartree–Fock's energies, which are often too deep. The rates depend strongly on those levels, so they're rougher than the peak. It's the total over all the ions that a collision gives, but leaves out excitation followed by autoionisation. Orbitals of like energies are listed together. Atoms beyond Ne have that basis uncontracted, and SBKJC core potentials, after Huo and Kim (Chem. Phys. Lett. 319, 576). Ionisation from those cores is left out.", "on_G₀W₀'s_levels": "The same sum, on ωB97X-D3(BJ)'s orbitals in that basis, with their binding energies from PySCF's G₀W₀ (density-fitted, by analytic continuation), and with no level moved. Each estimates a band of the photoelectron spectrum, without spin–orbit coupling, though beyond about 20 eV a real band often breaks up into satellites. Levels that DFT puts deeper than 40 eV only keep DFT's energies, and are marked so. A level's make-up is Löwdin's, in the free atoms' orbitals. Each spin has levels of its own, which only roughly stand for the ion's multiplets.", "dipole_and_polarisability": "ωB97M-V without its VV10 term, in PySCF, with all electrons in x2c-TZVPPall and diffuse functions. The polarisability is the electronic part alone, from the dipole in small static fields."}, "checks_against_measurements": ["On 13 measured peak cross sections of main-group molecules (etchants, CO2 and halides of Si, Ga, Ge and Sn), BEB on Hartree–Fock's levels is off by a mean of 1.54 Å² (20.6%), and it misses the limits that were set beforehand (20% in values, 50% in their differences, and 85% of those with the right sign). Its mean signed error is -9.8%, and its largest is 3.71 Å². Its differences between related molecules are 38% off, and 10 of the 11 that are clearly not zero have the right sign. On those 13, BEB on G₀W₀'s levels is off by 22.7%, and misses the limits too. On 7 more (alcohols, oxides of nitrogen and C2H2), which are too few to judge, the two are off by 12.5% and 20.6%, or 16.1% and 19.5% with a rough value for SiMe4.", "The rates, and the cross sections away from the peak, aren't checked.", "On 240 measured photoelectron bands up to 20 eV, of 50 small closed-shell molecules with no metal (matched in order), G₀W₀ is off by a mean of 0.24 eV (1.6%) and at most 1.0 eV, which passes the limit of 3% that was set beforehand. On 58 measured first bands of closed shells, many with heavy atoms, G₀W₀ is off by a mean of 0.15 eV (1.3%) and at most 0.5 eV, which passes the limit of 3% that was set beforehand. Radicals' aren't checked.", "On 16 measured polarisabilities (of hydrides, halides, three metallocenes and OsO4), ωB97M-V is off by a mean of 0.31 Å³ (3.6%), which passes the limit of 6% that was set beforehand, as do its trends. It had no case like this one, so this counts as unchecked."], "vertical_ionisation_energy_eV": {"ωB97M-V": 7.86, "PBE0-D3(BJ)": 7.96, "r²SCAN-D4": 8.15, "B2GP-PLYP-D3(BJ)": 7.91, "CCSD(T)": 7.85}, "Hartree–Fock_orbitals_[binding_eV,kinetic_eV,electrons]": [[7.7, 13.9, 1, "moved to the ionisation energy"], [11.0, 17.1, 1], [12.7, 21.6, 1], [21.7, 300.7, 10], [106.3, 151.1, 6], [158.6, 79.2, 2]], "BEB_cross_section_Å²": {"8 eV": 0.0255, "10 eV": 0.402, "12 eV": 0.803, "15 eV": 1.49, "20 eV": 2.32, "30 eV": 3.27, "50 eV": 3.86, "70 eV": 3.88, "100 eV": 3.69, "200 eV": 3.03, "500 eV": 2.0, "1000 eV": 1.31}, "its_peak": {"eV": 61, "Å²": 3.9}, "BEB_rate_coefficient_for_Maxwellian_electrons_m³_per_s": {"kT = 2 eV": {"value": 4.3e-16, "with_the_methods'_highest_and_lowest_ionisation_energies": [3.6e-16, 4.3e-16]}, "kT = 3 eV": {"value": 2.3e-15, "with_the_methods'_highest_and_lowest_ionisation_energies": [2e-15, 2.3e-15]}, "kT = 5 eV": {"value": 1e-14, "with_the_methods'_highest_and_lowest_ionisation_energies": [9.3e-15, 1e-14]}, "kT = 10 eV": {"value": 3.8e-14, "with_the_methods'_highest_and_lowest_ionisation_energies": [3.6e-14, 3.8e-14]}}, "on_G₀W₀'s_levels": {"G₀W₀_levels_[binding_eV,kinetic_eV,electrons,make-up]": [[7.8, 17.7, 1, "49% Zn 4s, 35% H 1s"], [11.2, 23.4, 1, "50% H 1s, 45% Zn 4s"], [12.2, 32.8, 1, "51% H 1s, 43% Zn 4s"], [17.3, 300.5, 10, "99% Zn 3d"], [90.4, 150.5, 6, "100% Zn 3p", "DFT's"], [137.7, 78.8, 2, "100% Zn 3s", "DFT's"]], "BEB_cross_section_Å²": {"8 eV": 0.037, "10 eV": 0.383, "12 eV": 0.736, "15 eV": 1.37, "20 eV": 2.23, "30 eV": 3.3, "50 eV": 4.01, "70 eV": 4.12, "100 eV": 4.0, "200 eV": 3.41, "500 eV": 2.31, "1000 eV": 1.54}, "its_peak": {"eV": 68, "Å²": 4.12}, "BEB_rate_coefficient_for_Maxwellian_electrons_m³_per_s": {"kT = 2 eV": 4e-16, "kT = 3 eV": 2.1e-15, "kT = 5 eV": 9.6e-15, "kT = 10 eV": 3.7e-14}, "agreement": "Its first level, at 7.78 eV, is 1% below ωB97M-V's vertical ionisation energy. Its peak is 6% above that on Hartree–Fock's levels, and its rate at kT = 3 eV is 6% below theirs."}, "in_ωB97M-V": {"dipole_moment_D": 0.55, "mean_polarisability_Å³": 6.04}, "atoms_in_ωB97X-D3(BJ)_Å": "Zn 0.000 0.000 0.000; H -1.241 0.416 0.935", "run_times": ["ωB97X-D3(BJ) relaxations of a neutral species, with its vibrations, and its single points in four functionals and with spin–orbit coupling, and its ions at that structure, its Hartree–Fock orbitals and its dipole in small fields, in PySCF (2 atoms): 40 s on 4 vCPUs (AMD EPYC).", "ωB97X-D3(BJ) single points of a neutral and its cation, with the neutral's Hartree–Fock orbitals and G0W0 levels, in PySCF (2 atoms): 9 s on 4 vCPUs (AMD EPYC)."]}